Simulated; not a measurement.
{"series": "The residual resistivity of silicides with Zn on sites of Si, about 6 for each 100 of all the crystal's sites", "what_changes": "the host", "about": "These values are gathered from the members' own records, and the series may have further members that aren't given here. A pair of members is compared in the methods that have both. The methods disagree on it if two put it in opposite orders, each by more than any stated margin, and it's otherwise too close to tell if one is within that margin. Signs are counted likewise. A percentage is null where the mean size is within the margin. Agreement between methods doesn't show that they're right.", "quantities": [{"quantity": "the residual resistivity, in µΩ·cm", "methods_and_checks": ["The Kubo–Greenwood formula on plane-wave DFT in VASP, with our own extrapolation from an added scattering rate η to none, in three random supercells of about 200 sites, with their atoms at rest after relaxations by a learned potential and then PBEsol. The cells' scatter leaves a value unsure by several per cent or more, in all the methods alike, so close members' order is unsure. We didn't calculate whether a crystal would hold so much disorder. We compared about 680 of our results with about 3 defects for each 100 sites, in PBEsol, with the dilute limit by another method and program, which they needn't match exactly. In hosts with ample carriers, about 530 defects with no spin gave a median of 0.99 times that limit, with four fifths between 0.78 and 1.22 times, and all between 0.3 and 2.5. Another 70 weak scatterers, whose limit is under 5 µΩ·cm, gave 0.8 to 2.3 times, and 34 that were run with spin 0.2 to 1.9. In semimetals and other hosts with few carriers, 46 gave 0.1 to 3.3 times. That leaves out the cases that we call unresolved and ten whose guests lay in another place, and no larger amount was compared. The functionals share these errors, so their spread is no bound on them. This method narrowly passed its lab check on crystals. r²SCAN (or PBEsol, for three with moments) was off by a factor of 1.32 on average, where our limit for passing is 1.35, against the measured residual resistivities of 21 crystals with 2 to 26% of vacancies or solutes. It gave 0.6 to 1.3 times the measured value, but 3.5 times for one nitride whose perfect crystal is unstable. It put in the right order all ten pairs that differ only in amount, and whose measured values differ by over 20%. None had interstitials or exchanged atoms, and none was of NiAl, TiN, Ru, Mo, Rh or Ir."], "members": [{"member": "NiSi (MnP type), with 6.2 for each 100 of all its sites, which is 12% of its Si sites", "note": "A cell changed its shape by 5%, which a film's surroundings might not allow.", "r²SCAN": 21.6, "PBEsol": 20.6, "LDA": 20.4}, {"member": "TiSi2 (C54), with 6.2 for each 100 of all its sites, which is 9% of its Si sites", "r²SCAN": 37.7, "PBEsol": 37.0, "LDA": 37.3}], "agreement": {"margin": 2.0, "all methods": {"on_each_member's_sign": {"agree": 2, "disagree": 0}, "on_each_pair's_order": {"agree": 1, "disagree": 0}}, "PBEsol against r²SCAN": {"on_each_member's_sign": {"agree": 2, "disagree": 0}, "on_each_pair's_order": {"agree": 1, "disagree": 0}, "mean_difference": -0.85, "mean_absolute_difference_as_percent_of_the_mean_size": 2.9, "mean_absolute_difference_in_changes_between_members_as_percent_of_their_mean_size": 1.9}, "LDA against r²SCAN": {"on_each_member's_sign": {"agree": 2, "disagree": 0}, "on_each_pair's_order": {"agree": 1, "disagree": 0}, "mean_difference": -0.8, "mean_absolute_difference_as_percent_of_the_mean_size": 2.7, "mean_absolute_difference_in_changes_between_members_as_percent_of_their_mean_size": 5.0}}}]}